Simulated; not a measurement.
{"material": "YB₁₂ on N-terminated diamond(001)", "family": "contacts to diamond", "design": {"semiconductor": "diamond", "face": "(001)", "contact": "YB12", "termination": "N"}, "name": "YB₁₂ on N-terminated diamond(001)", "semiconductor": "diamond", "semiconductor_face": "(001)", "contact": "YB12", "contact_structure": "relaxed from COD 2310102", "contact_space_group": "Fm-3m", "spin": "none, so any magnetic order is left out", "terminating_element": "N", "segregated_element": null, "method": "Periodic cells of alternating semiconductor and contact, each with two interfaces and its own orientation of the contact, which takes the strain. The learned potential PET-MAD chose each cell's endings and arrangement. Our DFT code then relaxed all but the semiconductor's middle in r²SCAN (PAW, 480 eV). A barrier joins r²SCAN's Fermi level to the bulk's HSE06 band edges through the electrostatic potential in that middle, with spin–orbit coupling in the valence edge. It and the interface energy are means of the cell's two interfaces. The interface energy is against the bulk semiconductor and the strained contact, whose strain energy is the learned potential's, at the chemical potentials given, which are in the middle of any range that is left free, and against the pure element for any added atoms. That with no reservoir has each cell at the potentials that favour it least, of those that the two crystals allow. A relaxation has settled once its forces are under 0.12 eV/Å and the next step promises under 0.03 eV, or once they are under 0.35 eV/Å and two steps have gained under 0.03 eV.", "check_against_measurements": {"summary": "This method failed its comparison with measurements on such contacts. Against published hole barriers of 38 contacts on bare or terminated diamond, it was 0.62 eV off (root mean square), and 0.31 eV too high on average. The difference between two contacts or terminations was 0.66 eV off, which ties with the 0.67 eV of predicting none. Compounds and interface energies are unchecked. That comparison came before terminated faces were made to keep their order, and a rerun of most of those cases was no better. The calculated gap is 5.30 eV, against a measured 5.47 (as quoted by Baumann and Nemanich, Journal of Applied Physics 83, 2072, 1998). So these values are this method's, and aren't known to be a real contact's.", "properties": {}}, "notes": ["with one cell, the barrier is that of the arrangement found, and another search could give a different one", "every interface is clean and at 0 K; the search lets the outer 3 to 4 Å of each crystal mix, which for a reactive metal can take up most or all of the contact, as that may be only 11 Å thick", "the search is short and can miss the lowest arrangement, and the barriers have no image lowering or band bending", "the k-mesh is shifted to leave out the zone's centre, so states at a band's very edge aren't sampled; a negative barrier means that the Fermi level lies in the band, and its size is rough", "VASP supplied the band edges' small steps from the k-mesh to the true extrema, and the spin–orbit shift", "each face has one terminating atom for each of its outer atoms, and the search favoured arrangements that keep that layer on it under the contact"], "electron_barrier_eV": 1.0, "hole_barrier_eV": 4.3, "hse06_band_gap_eV": 5.3, "interface_energy_J_per_m2": 1.64, "interface_energy_with_no_reservoir_J_per_m2": 2.0, "values_are": "means over the cells", "cells_without_a_result": 0, "barrier_standard_error_eV": 0.17, "barrier_standard_error_is": "from the 0.17 eV by which such a contact's cells usually scatter", "chemical_potentials_against_the_elements_eV": {"C": 0.0, "Y": -1.74, "B": -0.14}, "cells": [{"contact_face": "(100)", "contact_strains_percent": [-4.9, -4.9], "area_angstrom2": 25.4, "formula": "C72B44N8Y3", "electron_barrier_eV": 1.0, "hole_barrier_eV": 4.3, "interface_energy_J_per_m2": 1.64, "k_mesh": [6, 6, 1], "largest_force_eV_per_angstrom": 0.276, "relaxation_settled": true, "thickest_mixed_layer_angstrom": 0.0, "contact_atoms": 47, "contact_atoms_over_3.6_angstrom_from_the_semiconductors": 31, "structure_from_the_learned_potential": {"lattice_angstrom": [[5.035, 0.0, 0.0], [0.0, 5.035, 0.0], [-1.272, -2.513, 31.962]], "species": ["B", "B", "B", "B", "Y", "B", "B", "B", "B", "B", "B", "B", "B", "N", "N", "N", "N", "C", "C", "C", "C", "C", "C", "C", "C", "C", "C", "C", "C", "C", "C", "C", "C", "C", "C", "C", "C", "C", "C", "C", "C", "C", "C", "C", "C", "C", "C", "C", "C", "C", "C", "C", "C", "C", "C", "C", "C", "C", "C", "C", "C", "C", "C", "C", "C", "C", "C", "C", "C", "C", "C", "C", "C", "C", "C", "C", "C", "C", "C", "C", "C", "C", "C", "C", "C", "C", "C", "C", "C", "N", "N", "N", "N", "B", "B", "B", "B", "B", "B", "B", "B", "Y", "B", "B", "B", "B", "B", "B", "B", "B", "B", "B", "B", "B", "B", "B", "B", "Y", "B", "B", "B", "B", "B", "B", "B", "B", "B"], "cartesian_positions_angstrom": [[3.774, 0.843, -12.568], [3.792, 4.19, -12.566], [0.425, 2.522, -12.56], [2.108, 2.506, -12.556], [1.264, -0.002, -12.612], [2.859, 1.6, -11.297], [4.712, 3.431, -11.299], [4.573, 1.74, -11.233], [2.999, 3.291, -11.229], [5.036, 4.165, -9.811], [2.52, 0.87, -9.809], [5.004, 0.917, -9.799], [2.554, 4.12, -9.802], [1.252, 1.218, -8.904], [1.271, 3.82, -8.902], [3.788, 3.843, -8.843], [3.769, 1.194, -8.842], [1.266, 2.516, -8.054], [3.777, 2.52, -8.029], [1.266, 0.005, -7.959], [3.779, 0.001, -7.917], [2.519, 2.52, -7.145], [0.006, 2.521, -7.156], [0.01, 5.04, -7.085], [2.517, 5.04, -7.078], [2.517, 1.272, -6.221], [5.04, 3.769, -6.23], [2.514, 3.769, -6.224], [0.011, 1.275, -6.234], [3.788, 1.267, -5.342], [1.258, 3.77, -5.336], [3.779, 3.767, -5.339], [1.259, 1.27, -5.334], [3.776, 5.036, -4.453], [1.258, 0.001, -4.449], [3.776, 2.516, -4.446], [1.259, 2.522, -4.444], [2.518, 2.518, -3.561], [2.518, 0.0, -3.561], [0.0, 2.518, -3.561], [0.0, 0.0, -3.561], [2.518, 3.777, -2.67], [2.518, 1.259, -2.67], [0.0, 3.777, -2.67], [0.0, 1.259, -2.67], [3.777, 1.259, -1.78], [3.777, 3.777, -1.78], [1.259, 1.259, -1.78], [1.259, 3.777, -1.78], [3.777, 2.518, -0.89], [3.777, 5.036, -0.89], [1.259, 2.518, -0.89], [1.259, 5.036, -0.89], [0.0, 0.0, 0.0], [0.0, 2.518, 0.0], [2.518, 0.0, 0.0], [2.518, 2.518, 0.0], [0.0, 1.259, 0.89], [0.0, 3.777, 0.89], [2.518, 1.259, 0.89], [2.518, 3.777, 0.89], [1.259, 3.777, 1.78], [1.259, 1.259, 1.78], [3.777, 3.777, 1.78], [3.777, 1.259, 1.78], [1.259, 0.0, 2.67], [1.259, 2.518, 2.67], [3.777, 0.0, 2.67], [3.777, 2.518, 2.67], [2.518, 2.518, 3.561], [2.518, 0.0, 3.561], [5.036, 2.518, 3.561], [5.036, 0.0, 3.561], [-0.004, 3.784, 4.444], [5.033, 1.252, 4.442], [2.519, 1.25, 4.452], [2.517, 3.784, 4.449], [3.779, 3.789, 5.335], [1.251, 1.251, 5.332], [3.785, 1.252, 5.335], [1.252, 3.787, 5.33], [1.249, 2.521, 6.185], [3.778, 2.52, 6.19], [3.78, 5.04, 6.254], [1.256, -0.001, 6.251], [2.513, 2.522, 7.027], [5.034, 2.522, 7.068], [2.52, 0.005, 7.129], [5.037, 0.007, 7.156], [2.523, 3.718, 7.952], [2.507, 1.325, 7.948], [5.046, 3.74, 8.006], [5.025, 1.305, 8.01], [1.287, 3.438, 8.909], [3.741, 1.608, 8.903], [3.778, 3.399, 8.914], [1.259, 1.643, 8.915], [3.302, 0.782, 10.333], [1.72, 4.257, 10.345], [1.589, 0.91, 10.4], [3.434, 4.125, 10.404], [5.028, 2.519, 11.716], [4.186, 5.029, 11.662], [0.834, 0.014, 11.667], [2.5, 1.671, 11.672], [2.519, 3.36, 11.675], [3.441, 0.929, 12.948], [1.584, 4.11, 12.948], [3.286, 4.263, 13.032], [1.741, 0.773, 13.037], [4.255, 1.743, 14.173], [0.77, 3.296, 14.173], [4.1, 3.45, 14.254], [0.926, 1.588, 14.256], [3.358, 2.521, 15.535], [5.028, 4.192, 15.533], [5.03, 0.847, 15.535], [2.513, 0.0, 15.535], [1.668, 2.519, 15.534], [0.926, 3.451, 16.811], [4.1, 1.59, 16.812], [0.771, 1.743, 16.894], [4.256, 3.295, 16.896], [1.737, 4.264, 18.034], [3.287, 0.778, 18.034], [1.585, 0.929, 18.119], [3.439, 4.112, 18.117]]}, "structure_relaxed_in_r2scan": {"lattice_angstrom": [[5.035, 0.0, 0.0], [0.0, 5.035, 0.0], [-1.255, -2.517, 32.109]], "species": ["B", "B", "B", "B", "Y", "B", "B", "B", "B", "B", "B", "B", "B", "N", "N", "N", "N", "C", "C", "C", "C", "C", "C", "C", "C", "C", "C", "C", "C", "C", "C", "C", "C", "C", "C", "C", "C", "C", "C", "C", "C", "C", "C", "C", "C", "C", "C", "C", "C", "C", "C", "C", "C", "C", "C", "C", "C", "C", "C", "C", "C", "C", "C", "C", "C", "C", "C", "C", "C", "C", "C", "C", "C", "C", "C", "C", "C", "C", "C", "C", "C", "C", "C", "C", "C", "C", "C", "C", "C", "N", "N", "N", "N", "B", "B", "B", "B", "B", "B", "B", "B", "Y", "B", "B", "B", "B", "B", "B", "B", "B", "B", "B", "B", "B", "B", "B", "B", "Y", "B", "B", "B", "B", "B", "B", "B", "B", "B"], "cartesian_positions_angstrom": [[3.76, 0.836, -12.603], [3.784, 4.202, -12.603], [0.421, 2.529, -12.595], [2.086, 2.51, -12.595], [1.254, 0.002, -12.608], [2.821, 1.587, -11.35], [4.722, 3.452, -11.349], [4.516, 1.791, -11.236], [3.027, 3.247, -11.237], [5.049, 4.182, -9.857], [2.493, 0.855, -9.859], [4.994, 0.924, -9.836], [2.545, 4.114, -9.839], [1.24, 1.22, -8.909], [1.268, 3.82, -8.906], [3.782, 3.845, -8.861], [3.756, 1.193, -8.857], [1.25, 2.519, -8.065], [3.777, 2.52, -8.045], [1.252, 0.004, -7.977], [3.774, -0.0, -7.941], [2.512, 2.523, -7.162], [-0.002, 2.516, -7.15], [0.0, 5.04, -7.091], [2.508, 5.038, -7.096], [2.509, 1.272, -6.237], [5.039, 3.772, -6.232], [2.513, 3.77, -6.235], [0.003, 1.268, -6.225], [3.769, 1.265, -5.345], [1.26, 3.768, -5.342], [3.775, 3.766, -5.345], [1.259, 1.269, -5.337], [3.777, 5.033, -4.456], [1.259, -0.001, -4.454], [3.777, 2.516, -4.45], [1.259, 2.521, -4.446], [2.518, 2.518, -3.561], [2.518, 0.0, -3.561], [0.0, 2.518, -3.561], [0.0, 0.0, -3.561], [2.518, 3.777, -2.67], [2.518, 1.259, -2.67], [0.0, 3.777, -2.67], [0.0, 1.259, -2.67], [3.777, 1.259, -1.78], [3.777, 3.777, -1.78], [1.259, 1.259, -1.78], [1.259, 3.777, -1.78], [3.777, 2.518, -0.89], [3.777, 5.036, -0.89], [1.259, 2.518, -0.89], [1.259, 5.036, -0.89], [0.0, 0.0, 0.0], [0.0, 2.518, 0.0], [2.518, 0.0, 0.0], [2.518, 2.518, 0.0], [0.0, 1.259, 0.89], [0.0, 3.777, 0.89], [2.518, 1.259, 0.89], [2.518, 3.777, 0.89], [1.259, 3.777, 1.78], [1.259, 1.259, 1.78], [3.777, 3.777, 1.78], [3.777, 1.259, 1.78], [1.259, 0.0, 2.67], [1.259, 2.518, 2.67], [3.777, 0.0, 2.67], [3.777, 2.518, 2.67], [2.518, 2.518, 3.561], [2.518, 0.0, 3.561], [5.036, 2.518, 3.561], [5.036, 0.0, 3.561], [-0.002, 3.785, 4.45], [5.037, 1.25, 4.448], [2.518, 1.251, 4.454], [2.513, 3.783, 4.455], [3.778, 3.791, 5.342], [1.255, 1.251, 5.344], [3.784, 1.251, 5.341], [1.25, 3.789, 5.346], [1.25, 2.519, 6.204], [3.779, 2.52, 6.199], [3.776, 5.04, 6.269], [1.25, 0.002, 6.274], [2.516, 2.524, 7.048], [5.03, 2.528, 7.087], [2.515, 0.004, 7.157], [5.029, 0.007, 7.184], [2.524, 3.712, 7.97], [2.498, 1.333, 7.966], [5.042, 3.74, 8.023], [5.026, 1.312, 8.02], [1.288, 3.446, 8.951], [3.738, 1.598, 8.945], [3.788, 3.375, 8.97], [1.242, 1.671, 8.973], [3.262, 0.733, 10.348], [1.77, 4.31, 10.35], [1.566, 0.935, 10.462], [3.466, 4.108, 10.461], [5.034, 2.521, 11.722], [4.201, 5.03, 11.706], [0.83, 0.012, 11.707], [2.505, 1.686, 11.715], [2.528, 3.356, 11.714], [3.482, 0.972, 12.972], [1.55, 4.07, 12.972], [3.227, 4.331, 13.12], [1.806, 0.711, 13.12], [4.323, 1.811, 14.199], [0.71, 3.23, 14.199], [4.064, 3.492, 14.344], [0.969, 1.549, 14.344], [3.352, 2.52, 15.61], [5.034, 4.202, 15.61], [5.034, 0.839, 15.61], [2.516, 0.003, 15.608], [1.68, 2.52, 15.61], [0.97, 3.492, 16.876], [4.063, 1.548, 16.876], [0.708, 1.812, 17.022], [4.325, 3.229, 17.022], [1.807, 4.331, 18.098], [3.226, 0.709, 18.098], [1.55, 0.972, 18.25], [3.483, 4.068, 18.249]]}}], "notes_on_the_results": {"notes": ["the search could add or remove atoms at the chemical potentials given, as if from a reservoir, and the interface energy includes what that gained; had the two crystals been their only source, with pure elements left over, the same cells would give 2.00 J/m², or less if those elements reacted in turn"]}, "run_times": ["structure search with the learned potential PET-MAD, 4 runs (127 to 295 atoms): 1,002 to 2,056 s each on 16 vCPUs (AMD EPYC).", "r²SCAN relaxation in our DFT code (127 atoms): 590 s on 16 vCPUs (Intel Xeon).", "r²SCAN single point in our DFT code (127 atoms): 298 s on 16 vCPUs (Intel Xeon)."]}